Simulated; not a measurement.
{"formula": "Na2MnSnCl6", "space_group": "R3", "property": "relaxed structure and formation energy", "method": {"name": "r²SCAN+U+rVV10 (U = 1.7 eV on Mn)", "program": "dft", "known_error": "On oxides and halides with a U in our tests, it missed measured formation enthalpies by 0.03 eV per atom and volumes by 2% on average. Its competing phases and elements may have used any of our builds. Put on one zero, their energies agreed within 0.13 meV per atom in nine of ten, but about one magnetic run in fifty ended in another state."}, "notes": ["A learned potential took the relaxation's first steps, and DFT finished it. No distortion of lower symmetry was looked for, except any that an order of spins or orbitals brings, so the crystal may be unstable against one.", "The values with spin–orbit coupling rest on a further run, with no atom moved and the spins started along c. All the others leave it out.", "The hull is built from a list of measured and predicted phases of these elements, in the same method. Most of those were relaxed by a learned potential and then loosely by DFT, which in a few left the potential's cell as it was.", "The energies of the metals with a U, and of O₂, F₂ and Cl₂, each have a shift that is fitted to measured formation enthalpies.", "A label such as Na1 counts that element's sites, in the structure's order.", "The formation energy is relative to bcc Na, Mn's fitted energy, grey Sn and Cl₂'s fitted energy.", "Our list of phases has no other structure of this formula, so none was compared.", "Its gap is called direct or indirect in the zone of the magnetic cell, which is twice as large as the crystal's primitive cell and folds its bands.", "In our tests on five chlorides and bromides, the gap in r²SCAN with a U was up to 1.5 eV too narrow.", "With spin–orbit coupling a gap in r²SCAN+U+rVV10 is usually too narrow, so it needn't be nearer the real one than the gap without.", "r²SCAN+U+rVV10 can choose the wrong magnetic order, or give one to a crystal that really has none."], "values": {"formation_energy_eV_per_atom": -1.634, "energy_above_hull_meV_per_atom": 39, "band_gap_eV": 3.61, "gap_is_direct": false, "least_direct_gap_eV": 3.73, "density_g_per_cm3": 2.88, "volume_Å3_per_atom": 24.93, "magnetic_order": "antiferromagnetic", "kind_of_order_is_decided_in_this_method": true, "net_moment_μB_per_formula_unit": 0.0, "formation_energy_with_spin_orbit_eV_per_atom": -1.63, "band_gap_with_spin_orbit_eV": 3.51, "dimensions_of_bonding": 3, "is_polar": true, "nearest_neighbours_Å": {"Mn–Cl": 2.51, "Na–Cl": 2.71, "Sn–Cl": 2.76}, "neighbours": {"Na1": "6 Cl (3 at 2.71 and 3 at 2.83 Å) [NaCl₆ octahedron, angles 79 to 102°]", "Na2": "6 Cl (3 at 2.73 and 3 at 2.85 Å) [NaCl₆ octahedron, angles 75 to 102°]", "Mn": "6 Cl (3 at 2.51 and 3 at 2.60 Å) [MnCl₆ octahedron, angles 84 to 96°]", "Sn": "6 Cl (3 at 2.76 and 3 at 2.92 Å) [SnCl₆ octahedron, angles 83 to 99°]", "Cl1": "1 Mn at 2.51 Å, 2 Na at 2.73 and 2.83 Å and 1 Sn at 2.92 Å", "Cl2": "1 Mn at 2.60 Å, 2 Na at 2.71 and 2.85 Å and 1 Sn at 2.76 Å"}, "shortest_distances_of_other_pairs_Å": {"Na–Sn": 3.64, "Na–Mn": 3.69}, "lowest_mixture_of_other_formulas": [{"formula": "NaSn2Cl5", "space_group": "Pnnm", "share_of_atoms": 0.4, "formation_energy_eV_per_atom": -1.386, "structure_is_from": "the Materials Project"}, {"formula": "Na6MnCl8", "space_group": "Fm-3m", "share_of_atoms": 0.375, "formation_energy_eV_per_atom": -2.003, "structure_is_from": "the Materials Project"}, {"formula": "MnCl2", "space_group": "R-3m", "share_of_atoms": 0.225, "formation_energy_eV_per_atom": -1.635, "structure_is_from": "the Materials Project"}], "energy_above_that_mixture_meV_per_atom": 39}, "structure": {"cell": {"a": 6.839, "c": 18.466}, "sites": [["Na", "3a", 0, 0, 0], ["Na", "3a", 0, 0, 0.4922], ["Mn", "3a", 0, 0, 0.6921], ["Sn", "3a", 0, 0, 0.1969], ["Cl", "9b", 0.0062, 0.363, 0.4278], ["Cl", "9b", 0.041, 0.6682, 0.2688]], "relaxed_in": "r²SCAN+U+rVV10 (U = 1.7 eV on Mn)", "before_relaxation": {"source": "a calculated one from the Alexandria database", "space_group": "R3", "cell": {"a": 6.958, "c": 18.696}, "sites": [["Na", "3a", 0, 0, 0], ["Na", "3a", 0, 0, 0.4936], ["Mn", "3a", 0, 0, 0.696], ["Sn", "3a", 0, 0, 0.1997], ["Cl", "9b", 0.0094, 0.3727, 0.4313], ["Cl", "9b", 0.0501, 0.6793, 0.2736]]}}, "notes_on_the_results": {"notes": ["Through its 6 Cl, Na1 shares a face with 1 Sn, edges with 3 Mn, and corners with 6 Na (Na–Cl–Na 124 to 133°) and 3 Sn. Through its 6 Cl, Na2 shares a face with 1 Mn, edges with 3 Sn, and corners with 6 Na (Na–Cl–Na 124 to 133°) and 3 Mn. Through its 6 Cl, Mn shares a face with 1 Na, edges with 3 Na, and corners with 3 Na and 6 Sn. Through its 6 Cl, Sn shares a face with 1 Na, edges with 3 Na, and corners with 3 Na and 6 Mn.", "Occupations of the d shells' natural orbitals, out of 1 for each spin, with U = 1.7 eV on Mn: Mn, majority 1.00 × 3, 0.99 × 2 and minority 0.09 × 2, 0.02 × 3."]}, "run_times": {"relaxation_and_ground_state": ["The learned potential PET-OMat, first guess at the structure, which DFT may not use (10 atoms): 10 s on 4 vCPUs (AMD EPYC).", "r²SCAN+U+rVV10 single point, 4 runs (spin-polarised): from 11 s (10 atoms, 32 k-points, light settings) to 25 s (10 atoms, 50 k-points) on 4 vCPUs (Intel Xeon), summing to 71 s.", "r²SCAN+U+rVV10 single point, 5 runs (spin-polarised): from 5 s (20 atoms, 16 k-points, light settings) to 26 s (20 atoms, 100 k-points) on 16 vCPUs, summing to 81 s.", "r²SCAN+U+rVV10 relaxation (10 atoms, 50 k-points, spin-polarised, 5 steps): 12 s on 16 vCPUs (Intel Xeon).", "r²SCAN+U+rVV10 single point (20 atoms, 90 k-points, spin-polarised): 5.4 min on 16 vCPUs (Intel Xeon).", "r²SCAN+U+rVV10 single point with band energies, 4 runs (20 atoms, spin-polarised): from 29 s (18 k-points, bands at 12 k-points) to 2.0 min (100 k-points, bands at 90 k-points) on 16 vCPUs (Intel Xeon), summing to 5.0 min.", "r²SCAN+U+rVV10+SOC single point with band energies, 2 runs (20 atoms, 18 k-points): 53 s (bands at 12 k-points) and 77 s (with a search for the band edges over many further k-points) on 16 vCPUs (Intel Xeon).", "Together these used 3.9 vCPU-hours."]}}